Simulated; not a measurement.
{"formula": "C6H5Cl2NO", "space_group": "P2_1/c", "property": "orbital make-up of the electronic states", "method": {"name": "r²SCAN+rVV10, with Löwdin's projections of the states", "program": "our DFT code", "known_error": "In our tests on 61 crystals, our DFT code and VASP agreed within 0.05 eV on a centre and 1 point on a share nine times in ten, but another choice of orbitals often changes a share by 10 to 60% of itself, and typically moves a centre by 0.1 eV, or by 0.3 for an early metal's d and 0.7 for a metal's p."}, "notes": ["Our DFT code projects the states on free atoms' orbitals, made orthogonal by Löwdin's method, and our own script averages over energy, so counts and shares are approximate.", "A shell's centre is the mean energy of the middle 80% of its filled states, over all its element's atoms, and its marks are the means around their 10% and 90% points. Its count includes its share of the bonds, so a formally empty shell has one too.", "Energies are from the valence-band top, and states are counted down to −12 eV. A shell may have gaps between its marks, so its centre is a mean and needn't be a level. Weight in a distant band can pull a mark far out, and the centre too.", "The shares of the highest filled and the lowest empty state are means over any states that are degenerate with them. Those within 0.3 eV can differ, since a flatter band nearby can outweigh that state.", "The rest of the states lies in shells that aren't named, such as most elements' outer s, or in no orbital, as between the atoms.", "The remaining notes are on the crystal's structure and ground state.", "In a crystal of molecules, the gap in r²SCAN+rVV10 was typically 35 to 45% narrower than by G₀W₀ in our tests."], "caution": "Some of these results are doubtful; see the notes after them.", "structure": {"cell": {"a": 7.193, "b": 4.89, "c": 20.28, "beta": 104.29}, "sites": [["C", "4e", 0.0057, 0.0338, 0.1032], ["C", "4e", 0.0487, 0.7343, 0.3573], ["C", "4e", 0.092, 0.0875, 0.6883], ["C", "4e", 0.2425, 0.7342, 0.8587], ["C", "4e", 0.3153, 0.1073, 0.9364], ["C", "4e", 0.3764, 0.5901, 0.398], ["H", "4e", 0.0877, 0.2228, 0.4648], ["H", "4e", 0.1515, 0.5085, 0.601], ["H", "4e", 0.2859, 0.5773, 0.8278], ["H", "4e", 0.4093, 0.2547, 0.9679], ["H", "4e", 0.4728, 0.1077, 0.1004], ["O", "4e", 0.0572, 0.631, 0.2083], ["N", "4e", 0.1283, 0.1266, 0.935], ["Cl", "4e", 0.2503, 0.5681, 0.0486], ["Cl", "4e", 0.3243, 0.265, 0.2181]], "relaxed_in": "r²SCAN+rVV10", "starting_structure": "a measured one from the Crystallography Open Database"}, "values": {"filled_shells": {"C 2p": {"electrons_per_atom": 2.5, "centre_eV": -5.56, "lower_mark_eV": -9.6, "upper_mark_eV": -2.0}, "H 1s": {"electrons_per_atom": 0.6, "centre_eV": -6.45, "lower_mark_eV": -10.5, "upper_mark_eV": -4.1}, "O 2p": {"electrons_per_atom": 4.5, "centre_eV": -4.44, "lower_mark_eV": -7.5, "upper_mark_eV": -1.6}, "N 2p": {"electrons_per_atom": 3.1, "centre_eV": -6.63, "lower_mark_eV": -10.5, "upper_mark_eV": -2.8}, "Cl 3p": {"electrons_per_atom": 5.4, "centre_eV": -1.36, "lower_mark_eV": -4.8, "upper_mark_eV": -0.1}}, "shares_within_0.3_eV_of_the_valence_band_top_percent": {"Cl 3p": 95, "C 2p": 3, "the rest": 1}, "shares_within_0.3_eV_of_the_conduction_band_bottom_percent": {"C 2p": 73, "O 2p": 12, "N 2p": 7, "Cl 3p": 4, "the rest": 4}, "shares_of_the_highest_filled_state_percent": {"Cl 3p": 97, "C 2p": 2, "the rest": 1}, "shares_of_the_lowest_empty_state_percent": {"C 2p": 72, "O 2p": 11, "N 2p": 7, "Cl 3p": 5, "the rest": 4}}, "ground_state": {"method": "r²SCAN+rVV10", "program": "our DFT code", "energy_above_hull_meV_per_atom": 239, "magnetic_order": "none"}, "notes_on_the_results": {"notes": ["What a shell has below the lowest energy that is counted, as in the 2s bands of N, O and F, is left out, so its count can be short. That limit may run through a band here, so the marks and centres of H 1s and N 2p may depend on it."]}, "run_times": {"this_property": ["Our DFT code, r²SCAN+rVV10 single point with density of states (60 atoms, 60 k-points, 288-point k-mesh for the density of states): 3.1 min on 16 vCPUs (Intel Xeon)."]}}